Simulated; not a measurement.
{"title": "A matched pair for the selective deposition of HfO₂: HfCl₄, with SiMe₂(NMe₂)₂ as the inhibitor, on Co(0001) and on SiO₂", "precursor": "HfCl₄ [hafnium tetrachloride]", "inhibitor": "SiMe₂(NMe₂)₂ [bis(dimethylamino)dimethylsilane]", "co-reactant": "H₂O [water]", "series": ["Selective deposition: HfCl₄ [hafnium tetrachloride], after SiMe₂(NMe₂)₂ [bis(dimethylamino)dimethylsilane], on two surfaces. The first is each member in turn, and the second is amorphous SiO₂ with 4.1 OH per nm²", "Selective deposition: each precursor, after SiMe₂(NMe₂)₂ [bis(dimethylamino)dimethylsilane], on two surfaces. The first is bare Co(0001), and the second is amorphous SiO₂ with 4.1 OH per nm²", "Selective deposition: HfCl₄ [hafnium tetrachloride], after each inhibitor, on two surfaces. The first is bare Co(0001), and the second is amorphous SiO₂ with 4.1 OH per nm²"], "method": "Plane-wave PAW DFT, on periodic slabs. Learned potentials quenched any glass and proposed the poses and paths, and r²SCAN+rVV10 refined the lowest, so it gives the structures, bond lengths and charges. The other functionals' energies are single points on those structures, with hybrids only where the slab has a gap. A lower pose or path may exist, and only a few sorts of first reaction were searched. On a layer those were up to three sorts at what is left of the surface, and one attack on the inhibitor.", "known_errors": "Such calculations failed our test of whether they predict a measured selectivity. A kinetic rule, which we fixed beforehand, turned their energies into a call of growth on one surface, on the other, or with no selectivity. It was right for 22 of 50 published cases (44%), where always saying “no selectivity” is right for 25. Of the 25 selective cases it got 6 and had 3 backwards, and it called 9 of the other 25 selective. Where all the functionals agreed it was right for 19 of 38. On 24 further cases it got 11, as does that same guess. This tests the slabs, the energies and that rule together, and says nothing of any one energy's accuracy. The simpler comparisons of rates that are given here weren't tested themselves, and neither they nor the methods' agreement should be read as a forecast of whether or where a film grows. Each surface is one small, ideal patch, which is taken to stay as it is. A rate is that of the most reactive site that was found, however scarce, so a face with few such sites can seem as reactive as one with many. Steps, grain boundaries, dirt, later reactions, the precursor's decomposition in the gas and the growth of nuclei are left out, so a ratio of first steps' rates isn't a film's selectivity. This method's transition states missed our check against measurements: r²SCAN+rVV10 put 18 of 19, mostly of small molecules on silicon and metals, lower against the gas than experiments do, and was off by 0.38 eV on average (76% of their mean size, or 3.7 decades in a rate at 250 °C), and rev-vdW-DF2 by 0.30 eV (59%). A second check judged r²SCAN+rVV10's mean errors by pass marks that we fixed beforehand. Its measurements are mostly of small molecules, and its desorptions mostly of weakly bound ones, near 200 K. The 55 free-energy barriers to desorption from metals were 22% off, mostly too high, which passes, but is no better than guessing one value for all (rev-vdW-DF2 was 30% off, mostly too low, and misses). Without Au and Ag r²SCAN+rVV10's error is 32%, which would miss. The 31 on bare oxides and graphite were 18% off, which passes (rev-vdW-DF2 was 29% off, and misses). The 20 prefactors of desorption were 1.5 decades off, mostly too high, which only just passes, but is no better than guessing one value for all. The 16 free-energy barriers to a first reaction on metals were 26% off, mostly too low, which misses (rev-vdW-DF2 was 26% off, mostly too low, and misses). The 14 free-energy barriers to a layer's decomposition on metals were 51% off, mostly too high, which misses, and is no better than guessing one value for all (rev-vdW-DF2 was 50% off, and misses). The worst was four times too high, in a perfect layer that left its fragments no free site, and 3 more layers gave no value. The 10 chances that a precursor reacts at a collision were 4.2 decades off, too high in 8, which misses, and is no better than guessing one value for all (rev-vdW-DF2 was 4.0 decades off, too high in 8, and misses). About half of those references are our estimates from the dose that saturates a face, whereas the calculation is for its best site. The 12 chances that H₂ or CH₄ reacts at a collision with a metal were 1.6 decades off, too high in 12, which passes (rev-vdW-DF2 was 1.0 decades off, too high in 10, and passes). The 43 full layers' densities were 27% off, which misses. On metals the outcome was right for 42 of 43 molecules that react on heating, and 18 of 27 that leave whole, which misses. Another 5 of its slowest cases hadn't ended. No rate was checked for a precursor of Mo, Ru or Hf, on a native oxide, or for any precursor on a layer. The SiO₂ slab isn't in its lowest form. The values here count from the slab as it was prepared, unless they say otherwise.", "definitions": "Energies are electronic ones, in eV, with no zero-point term. A binding energy, a top and a reaction energy count from the surface and the molecule apart, and are negative where they lie lower. A reaction's top is its highest saddle, or what stands in for one, and its products may lie higher still. Its barrier is that top above the whole molecule's bound state, as it's given. No barrier was searched between that state and the gas or a path's start, so the desorption barrier is taken as the binding's size. A reaction's values are those of the site where its path was followed, and its product may lie lower at another. A table of the fastest reaction's rates takes each method's own fastest at each temperature. But on a layer each reaction's way in from the gas was followed too, and gives the top where it's the harder step. A layer's loss counts from the intact layer, with any co-reactant apart. It's that of one of the better-held molecules, so a weaker one may go sooner, and the last ones later. A method that has no value for it is given r²SCAN+rVV10's in the fates. Those and the uptakes are a freshly dosed layer's, before any co-reactant. A star marks what is bound to the surface, and ·H a molecule or ligand that has taken up a hydrogen.", "rates": {"about": "Rates are by transition-state theory, from each named method's energies on r²SCAN+rVV10's structures, with a value for each temperature. The spread is the range of the methods' logarithms. rev-vdW-DF2 and optB88-vdW are close kin, so their agreement shows little. Gases are ideal, with their translation, rigid rotation, symmetry number and spin. Calculated vibrations are r²SCAN+rVV10's harmonic ones, of the whole molecule and of the surface's light atoms that it engages. A small imaginary one counts as real, and any under 50 cm⁻¹ is raised to that. Vibrations from the clean face are r²SCAN+rVV10's harmonic ones for the same sort of state without the inhibitor, so they leave out any entropy that crowding takes. Estimated vibrations come from a rule of ours, which turns a gas's rigid motions into soft vibrations and is fitted to calculated ones, so their prefactors are only typical ones. On 919 calculated states, most of them outside that fit, it misses the free energy's thermal part by 12% on average (about 13-fold in a rate at 280 °C), and by far more with bulky ligands, so it's shifted to match a like calculated state where there is one. Every site is taken to cover 0.2 nm², to match the calculated one, to ignore its neighbours and to trap each molecule that strikes it while it's empty. Desorption follows from that by detailed balance. “At once” marks a constant over kT/h, about 10¹³ s⁻¹, where this theory fails and no spread is given. A reaction's rate is how fast an unreacted site is converted for good, if that were its only reaction. A product can fall back until its by-product leaves, or until a further step uses it up, which is assumed to take a second. Only the time that a site spends unreacted is counted, so a rate can exceed that step's. A layer's group that leaves as a molecule counts as lost only once it's in the gas. An H atom that splits off an arriving molecule on a metal is assumed not to return. The rate includes the wait for a molecule, so it can't exceed the collisions, and methods that all reach that limit may still differ on the barrier. Tunnelling, other conformers and a weakly bound molecule's free gliding are left out, so the spread isn't the whole error. These are single steps on an ideal face, and not rates of growth.", "celsius": [150, 250, 350], "pressures_Pa": {"precursor": 10, "inhibitor": 100, "co-reactant": 100}}, "surfaces": {"Co(0001)": {"is": "bare Co(0001)", "work_function_eV": {"r²SCAN+rVV10": 5.11}}, "SiO₂": {"is": "amorphous SiO₂ with 4.1 OH per nm²", "note": "This is one patch of 1.5 nm² of one glass, whose sites differ from each other and from other patches'. It has strained small rings, and hollows about 5 Å deep.", "slab's_band_edges_from_the_vacuum_eV": {"r²SCAN+rVV10": {"highest_filled": -8.15, "lowest_empty": -1.93}, "HSE06-D3(BJ)": {"highest_filled": -9.09, "lowest_empty": -1.75}}}}, "precursor_on_the_clean_surfaces": {"Co(0001)": {"cell": "0.84 nm², 64 atoms before the gas, 3×3 k-points and 510 eV", "whole_molecule": {"held_by": "7 bonds between its Hf and the face's Co and 6 bonds between its Cl and the face's Co", "shortest_distances_Å": {"its Hf to the face's Co": 2.31, "its Cl to the face's Co": 2.52}, "its_most_stretched_bond": "Hf–Cl, by 11%", "bader_charge_of_the_bound_molecule_e": -0.55, "binding_energy_eV": {"r²SCAN+rVV10": -2.2, "rev-vdW-DF2": -1.86, "optB88-vdW": -1.86, "spread": "0.34 eV (15%)"}, "vibrations": "calculated", "desorption": {"log10_prefactor_per_second_at_250_C": 16.7, "log10_rate_constant_per_second": {"r²SCAN+rVV10": [-8.2, -3.4, -0.2], "rev-vdW-DF2": [-4.2, -0.2, 2.5], "optB88-vdW": [-4.2, -0.1, 2.5], "spread": [4.0, 3.3, 2.7]}}}, "fastest_reaction_by_r²SCAN+rVV10_at_250_C": {"equation": "HfCl₄ → HfCl₃* + Cl*", "doubts": ["Some of these results are doubtful; see the notes after them."], "sort": "scission of its Hf–Cl bond", "lengths_at_its_top_Å": {"Hf–Cl, parting": 2.64}, "bader_charge_of_the_gas's_atoms_at_its_end_e": -0.39, "vibrations": "calculated", "log10_prefactor_per_second_at_250_C": 12.3, "notes_on_the_results": {"doubts": ["By r²SCAN+rVV10 at 250 °C its product mostly falls back, so its rate rests on the assumed further step, and would be higher if that is quicker, as when its parts move apart on the metal or one of them desorbs."]}}}, "SiO₂": {"cell": "1.45 nm², 101 atoms before the gas, 1×1 k-points and 540 eV", "whole_molecule": {"held_by": "2 bonds between its Hf and the face's O and 2 hydrogen bonds between its Cl and the face's H", "shortest_distances_Å": {"its Hf to the face's O": 2.32, "its Cl to the face's H": 2.36}, "its_most_stretched_bond": "Hf–Cl, by 6%", "bader_charge_of_the_bound_molecule_e": -0.04, "binding_energy_eV": {"r²SCAN+rVV10": -1.32, "rev-vdW-DF2": -1.03, "optB88-vdW": -1.28, "HSE06-D3(BJ)": -1.36, "ωB97M-V": -1.44, "spread": "0.41 eV (31%)"}, "vibrations": "calculated", "desorption": {"log10_prefactor_per_second_at_250_C": 17.4, "log10_rate_constant_per_second": {"r²SCAN+rVV10": [3.0, 5.7, 7.6], "rev-vdW-DF2": [6.4, 8.5, 9.9], "optB88-vdW": [3.5, 6.2, 8.0], "HSE06-D3(BJ)": [2.5, 5.4, 7.3], "ωB97M-V": [1.6, 4.6, 6.7], "spread": [4.8, 3.9, 3.2]}}}, "fastest_reaction_by_r²SCAN+rVV10_at_250_C": {"equation": "O–H* + HfCl₄ → O–HfCl₃* + HCl", "sort": "exchange of its Cl with the face's O–H", "lengths_at_its_top_Å": {"O–H, parting": 1.39, "H–Cl, forming": 1.43, "Hf–O, forming": 2.1}, "reaction_energy_with_the_by_product_in_the_gas_eV": {"r²SCAN+rVV10": -0.56, "rev-vdW-DF2": -0.43, "optB88-vdW": -0.59, "HSE06-D3(BJ)": -0.66, "ωB97M-V": -0.67, "spread": "0.24 eV (43%)"}, "desorption_barrier_of_the_by_product_eV": {"r²SCAN+rVV10": 0.5, "rev-vdW-DF2": 0.4, "optB88-vdW": 0.49, "HSE06-D3(BJ)": 0.43, "ωB97M-V": 0.49, "spread": "0.10 eV (20%)"}, "vibrations": "calculated", "log10_prefactor_per_second_at_250_C": 12.5}}}, "inhibitor_on_the_clean_surfaces": {"Co(0001)": {"cell": "0.84 nm², 64 atoms before the gas, 3×3 k-points and 510 eV", "doubts": ["Some of these results are doubtful; see the notes after them."], "whole_molecule": {"held_by": "2 bonds between its N and the face's Co", "shortest_distances_Å": {"its N to the face's Co": 2.26}, "its_most_stretched_bond": "Si–N, by 4%", "bader_charge_of_the_bound_molecule_e": -0.03, "binding_energy_eV": {"r²SCAN+rVV10": -1.42, "rev-vdW-DF2": -1.1, "optB88-vdW": -1.23, "spread": "0.32 eV (23%)"}, "vibrations": "calculated", "desorption": {"log10_prefactor_per_second_at_250_C": 20.3, "log10_rate_constant_per_second": {"r²SCAN+rVV10": [4.3, 7.3, 9.4], "rev-vdW-DF2": [8.1, 10.5, 12.0], "optB88-vdW": [6.5, 9.2, 10.9], "spread": [3.8, 3.2, 2.6]}}}, "fastest_reaction_by_r²SCAN+rVV10_at_250_C": {"equation": "SiMe₂(NMe₂)₂ → C₆H₁₇N₂Si* + H*, by C–H scission", "doubts": ["Some of these results are doubtful; see the notes after them."], "sort": "scission of one of its C–H bonds", "lengths_at_its_top_Å": {"C–H, parting": 1.53}, "bader_charge_of_the_gas's_atoms_at_its_end_e": -0.79, "vibrations": "calculated", "log10_prefactor_per_second_at_250_C": 12.4, "notes_on_the_results": {"doubts": ["By r²SCAN+rVV10 at 250 °C its H could return within a second, so its rate holds only if that H is carried off.", "On its path the molecule comes near its periodic image, so the values include that contact.", "Its reaction energy is that of a lower form of the product, to which no way was calculated."]}}, "other_reactions": [{"equation": "SiMe₂(NMe₂)₂ → SiMe₂(NMe₂)* + NMe₂*", "doubts": ["Some of these results are doubtful; see the notes after them."], "notes_on_the_results": {"doubts": ["At 250 °C its product mostly falls back.", "On its path the molecule comes near its periodic image, so the values include that contact.", "Its reaction energy is that of a lower form of the product, to which no way was calculated."]}}], "notes_on_the_results": {"doubts": ["The bound molecule comes within 2.8 Å of its periodic image, so its energy includes that contact."]}}, "SiO₂": {"cell": "1.45 nm², 101 atoms before the gas, 1×1 k-points and 540 eV", "whole_molecule": {"held_by": "2 hydrogen bonds between its N and the face's H", "shortest_distances_Å": {"its N to the face's H": 1.6}, "bader_charge_of_the_bound_molecule_e": 0.17, "binding_energy_eV": {"r²SCAN+rVV10": -1.3, "rev-vdW-DF2": -1.23, "optB88-vdW": -1.45, "HSE06-D3(BJ)": -1.28, "ωB97M-V": -1.21, "spread": "0.24 eV (18%)"}, "vibrations": "calculated", "desorption": {"log10_prefactor_per_second_at_250_C": 20.2, "log10_rate_constant_per_second": {"r²SCAN+rVV10": [5.7, 8.5, 10.3], "rev-vdW-DF2": [6.5, 9.1, 10.9], "optB88-vdW": [3.9, 7.0, 9.1], "HSE06-D3(BJ)": [5.9, 8.6, 10.4], "ωB97M-V": [6.7, 9.3, 11.0], "spread": [2.8, 2.3, 1.9]}}}, "fastest_reaction_by_r²SCAN+rVV10_at_250_C": {"equation": "O–H* + SiMe₂(NMe₂)₂ → O–SiMe₂(NMe₂)* + HNMe₂", "sort": "exchange of its NMe₂ with the face's O–H", "lengths_at_its_top_Å": {"O–H, parting": 1.95, "H–N, forming": 1.02, "Si–O, forming": 2.2}, "desorption_barrier_of_the_by_product_eV": {"r²SCAN+rVV10": 0.41, "rev-vdW-DF2": 0.37, "optB88-vdW": 0.54, "HSE06-D3(BJ)": 0.41, "ωB97M-V": 0.45, "spread": "0.17 eV (41%)"}, "vibrations": "calculated", "log10_prefactor_per_second_at_250_C": 11.3}}}, "inhibitor_layers": {"Co(0001)": {"form": "a layer of SiC₆H₁₇N₂ from SiMe₂(NMe₂)₂, held by C–Co and N–Co bonds (SiMe₂(NMe₂)₂ → SiC₆H₁₇N₂* + ½ H₂)", "doubts": ["Some of these results are doubtful; see the notes after them."], "molecules_in_the_cell": 1, "molecules_per_nm2": 0.7, "height_Å": 5.2, "bonds_to_the_face": {"Si–Co": {"for_each_molecule": 1.0, "mean_Å": 2.83}, "C–Co": {"for_each_molecule": 1.0, "mean_Å": 2.04}, "N–Co": {"for_each_molecule": 2.0, "mean_Å": 2.19}}, "share_of_the_face_hidden_from_above": 0.36, "widest_opening_from_above_Å": 6.7, "energy_of_adding_the_first_eV": {"r²SCAN+rVV10": -1.2, "rev-vdW-DF2": -0.86, "optB88-vdW": -0.88, "spread": "0.34 eV (28%)"}, "loss_by_heat": {"equation": "C₆H₁₇N₂Si* → CH₂* + C₅H₁₅N₂Si*", "doubts": ["Only the scission of one of each molecule's Si–C bonds was searched. Its other bonds may part far sooner.", "Some of these results are doubtful; see the notes after them."], "vibrations": "calculated and estimated", "log10_rate_of_crossing_its_top_per_molecule_per_second": {"r²SCAN+rVV10": [10.1, 10.6, 11.0], "rev-vdW-DF2": [11.6, 11.8, 12.0], "optB88-vdW": [10.4, 10.9, 11.2], "spread": [1.5, 1.2, 1.0]}, "notes_on_the_results": {"doubts": ["By r²SCAN+rVV10 at 250 °C its product mostly falls back, so its rate of crossing is an upper limit on its decomposing by this path.", "In C₆H₁₇N₂Si* → CH₂* + C₅H₁₅N₂Si* nothing was followed to the gas. Its products lie where the path ended, which may be far above their lowest places. So the molecule may decompose nearly as fast as it crosses that top."]}}, "loss_by_H₂O": {"equation": "C₆H₁₇N₂Si* + H₂O → SiMe₂(NMe₂)₂ + OH*", "reaction_energy_with_the_by_product_in_the_gas_eV": {"r²SCAN+rVV10": 0.34, "rev-vdW-DF2": 0.31, "optB88-vdW": 0.29, "spread": "0.05 eV (15%)"}, "vibrations": "calculated", "log10_rate_per_molecule_per_second": {"r²SCAN+rVV10": [-3.8, -2.7, -2.0], "rev-vdW-DF2": [-5.3, -3.9, -3.0], "optB88-vdW": [-4.8, -3.5, -2.7], "spread": [1.5, 1.2, 1.0]}}, "notes_on_the_results": {"doubts": ["The layer that we call full hides 36% of the face, not counting the face's own groups, and has an opening 6.7 Å wide. Molecules in another form might fill that."]}}, "SiO₂": {"form": "a layer of SiC₄H₁₂N from SiMe₂(NMe₂)₂, held by Si–O bonds, in place of some of the face's H (SiMe₂(NMe₂)₂ + H* → SiC₄H₁₂N* + C₂H₇N)", "molecules_in_the_cell": 3, "molecules_per_nm2": 2.1, "height_Å": 3.8, "bonds_to_the_face": {"Si–O": {"for_each_molecule": 1.0, "mean_Å": 1.68}}, "share_of_the_face_hidden_from_above": 0.74, "widest_opening_from_above_Å": 4.0, "widest_opening_with_one_missing_Å": 6.1, "face's_protons_left_in_the_cell": {"O–H": 3}, "energy_of_adding_the_first_eV": {"r²SCAN+rVV10": -1.47, "rev-vdW-DF2": -1.4, "optB88-vdW": -1.56, "HSE06-D3(BJ)": -1.49, "ωB97M-V": -1.41, "spread": "0.16 eV (11%)"}, "loss_by_heat": {"equation": "C₄H₁₂NOSi* + H* → C₄H₁₃NOSi", "doubts": ["Some of these results are doubtful; see the notes after them."], "reaction_energy_with_the_by_product_in_the_gas_eV": {"r²SCAN+rVV10": 2.52, "rev-vdW-DF2": 2.26, "optB88-vdW": 2.59, "HSE06-D3(BJ)": 2.54, "ωB97M-V": 2.56, "spread": "0.33 eV (13%)"}, "vibrations": "calculated", "log10_rate_per_molecule_per_second": {"r²SCAN+rVV10": [-11.2, -6.6, -3.4], "rev-vdW-DF2": [-9.2, -4.9, -2.0], "optB88-vdW": [-10.5, -5.7, -2.6], "HSE06-D3(BJ)": [-10.9, -6.3, -3.2], "ωB97M-V": [-10.9, -6.3, -3.2], "spread": [2.0, 1.7, 1.4]}, "notes_on_the_results": {"doubts": ["Another proposed path, which might be lower, came to nothing in DFT.", "A path with a saddle 0.22 eV lower was passed over, for its poorer product or its other stages.", "The layer is crowded, in that its weakest molecule gains 0.5 eV less than a lone one in r²SCAN+rVV10. Any one molecule's loss can relieve that, so a fast loss may only thin the layer."]}}, "loss_by_H₂O": {"equation": "C₄H₁₂NSi* + H₂O → C₄H₁₃NOSi + H*", "doubts": ["Some of these results are doubtful; see the notes after them."], "reaction_energy_with_the_by_product_in_the_gas_eV": {"r²SCAN+rVV10": 0.35, "rev-vdW-DF2": 0.25, "optB88-vdW": 0.52, "HSE06-D3(BJ)": 0.47, "ωB97M-V": 0.52, "spread": "0.27 eV (77%)"}, "vibrations": "calculated", "log10_rate_per_molecule_per_second": {"r²SCAN+rVV10": [-10.5, -8.3, -6.8], "rev-vdW-DF2": [-10.3, -8.2, -6.7], "optB88-vdW": [-10.3, -8.2, -6.7], "HSE06-D3(BJ)": [-11.8, -9.4, -7.7], "ωB97M-V": [-11.7, -9.3, -7.7], "spread": [1.5, 1.2, 1.0]}, "notes_on_the_results": {"doubts": ["The layer is crowded, in that its weakest molecule gains 0.5 eV less than a lone one in r²SCAN+rVV10. Any one molecule's loss can relieve that, so a fast loss may only thin the layer."]}}}}, "precursor_on_a_full_layer": {"SiO₂": {"cell": "1.45 nm², with 152 atoms in the slab and its layer, 1×1 k-points and a cutoff of 540 eV", "whole_molecule": {"held_by": "bonding of its Hf to the face's O, bonding of its Hf to an inhibitor's N and hydrogen bonding of its Cl to the face's H", "shortest_distances_Å": {"its Cl to the face's H": 2.38, "its Hf to an inhibitor's N": 2.51, "its Hf to the face's O": 2.29}, "height_of_its_Hf_above_the_undisturbed_layer's_highest_heavy_atom_Å": -0.4, "bader_charge_of_the_bound_molecule_e": -0.09, "binding_energy_eV": {"r²SCAN+rVV10": -1.1, "rev-vdW-DF2": -0.74, "optB88-vdW": -1.0, "HSE06-D3(BJ)": -1.06, "ωB97M-V": -1.35, "spread": "0.61 eV (55%)"}, "vibrations": "estimated", "desorption": {"log10_prefactor_per_second_at_250_C": 17.4, "log10_rate_constant_per_second": {"r²SCAN+rVV10": [4.7, 7.1, 8.8], "rev-vdW-DF2": [8.9, 10.5, 11.6], "optB88-vdW": [5.8, 8.1, 9.6], "HSE06-D3(BJ)": [5.1, 7.4, 9.0], "ωB97M-V": [1.6, 4.7, 6.7], "spread": [7.3, 5.8, 4.9]}}}}}, "precursor_on_a_layer_with_one_molecule_missing": {"Co(0001)": "The cell holds one molecule, so this is the clean surface.", "SiO₂": {"cell": "1.45 nm², with 135 atoms in the slab and its layer, 1×1 k-points and a cutoff of 540 eV", "whole_molecule": {"held_by": "bonding of its Hf to the face's O, bonding of its Hf to an inhibitor's N and hydrogen bonding of its Cl to the face's H", "shortest_distances_Å": {"its Cl to the face's H": 2.46, "its Hf to an inhibitor's N": 2.49, "its Hf to the face's O": 2.26}, "height_of_its_Hf_above_the_undisturbed_layer's_highest_heavy_atom_Å": -0.7, "bader_charge_of_the_bound_molecule_e": -0.1, "binding_energy_eV": {"r²SCAN+rVV10": -1.16, "rev-vdW-DF2": -0.82, "optB88-vdW": -1.07, "HSE06-D3(BJ)": -1.2, "ωB97M-V": -1.4, "spread": "0.58 eV (50%)"}, "vibrations": "estimated", "desorption": {"log10_prefactor_per_second_at_250_C": 18.0, "log10_rate_constant_per_second": {"r²SCAN+rVV10": [4.1, 6.8, 8.5], "rev-vdW-DF2": [8.1, 10.0, 11.3], "optB88-vdW": [5.1, 7.6, 9.2], "HSE06-D3(BJ)": [3.6, 6.4, 8.2], "ωB97M-V": [1.2, 4.4, 6.6], "spread": [6.9, 5.6, 4.7]}}}, "fastest_reaction_by_r²SCAN+rVV10_at_250_C": {"equation": "O–H* + HfCl₄ → O–HfCl₃* + HCl", "doubts": ["Some of these results are doubtful; see the notes after them."], "sort": "exchange of its Cl with the face's O–H", "lengths_at_its_top_Å": {"O–H, parting": 2.2, "H–Cl, forming": 1.32, "Hf–O, forming": 2.01}, "reaction_energy_with_the_by_product_in_the_gas_eV": {"r²SCAN+rVV10": -0.53, "rev-vdW-DF2": -0.35, "optB88-vdW": -0.58, "HSE06-D3(BJ)": -0.57, "ωB97M-V": -0.74, "spread": "0.39 eV (74%)"}, "vibrations": "from the clean face and estimated", "log10_prefactor_per_second_at_250_C": 13.1, "notes_on_the_results": {"doubts": ["Its saddle is so flat that the precursor's and the reacting atoms' vibrations show no unstable mode, so it may be only a shoulder.", "In the learned potential its products didn't keep the equation's bonds while they lay together on the surface, so only their energy apart is given.", "The search met a form of the layer that lies 0.30 eV below the one that it was given, and its energies count from that."]}}, "other_reactions": [{"equation": "O–[C₄H₁₂NSi]* + HfCl₄ → O–HfCl₃* + [C₄H₁₂NSi]Cl, where the inhibitor's group is in square brackets", "r²SCAN+rVV10": {"reaction_energy_with_the_by_product_in_the_gas_eV": 0.0}, "notes_on_the_results": {"doubts": ["The search met a form of the layer that lies 0.30 eV below the one that it was given, and its energies count from that."]}}], "notes_on_the_results": {"doubts": ["The search met a form of the layer that lies 0.30 eV below the one that it was given, and its energies count from that."]}}}, "comparison": {"about": "These are calculated steps on ideal slabs, and no forecast of whether or where a film grows, even where the methods agree. A rule that we built on such steps called 22 of 50 published cases of selective deposition rightly (44%), where always saying “no selectivity” gets 25. What follows comes from the same states as the rates above. The precursor's uptake is how often an empty site gains it for at least a second. Where the bound molecule stays that long, every collision is assumed to count, less any that a calculated saddle before that state turns back. Otherwise it's the collisions times the chance of its likeliest reaction that leaves its central atom there. It has a range where a product can fall back or carry that atom off, or where the whole molecule, if it ignored its neighbours, would fill most sites but leaves within a second, as the further step that uses that state up takes a second or no time. Where r²SCAN+rVV10 has a by-product leave within that second, its calculated exit is the further step, and gives no range. By our own criterion the inhibitor stays where a lone molecule takes the layer's form within 100 s at 100 Pa, and then can't return to the gas within a second. A form that loses an H to a metal, or an acidic one to a bare metallic nitride's N or a metal's adsorbed O (whose hop to the metal is assumed), stays instead unless it's over 0.2 eV uphill in free energy, with that H adsorbed or gone as H₂ at 0.1 Pa, and always where we lack the H's energy. The layer is then taken to be complete, unless heat removes one of its molecules, or takes one over the top of a scission on a metal (other than a β hydrogen's), within a second, which may only thin it, and the precursor then has no rate. Nor has it where a form that wouldn't last crosses such a top, or loses one of two fragments other than H, sooner than it returns to the gas. Otherwise, where no form stays the surface is taken to be clean, though a few molecules may still break there, and where only another form does, whose layer wasn't calculated, the precursor has no rate. A layer is full by our own cut-off on what a further molecule gains, and a missing molecule's site is as it was before the inhibitor came. Further bonds, cross-links and reactions of a molecule's leftover ligands are left out, and only a few sorts of loss were searched. A form that has given off a by-product is assumed not to return, though on a hydroxylated oxide it might, by taking a neighbouring OH's proton.", "the_inhibitor's_fate": {"Co(0001)": {"note": "These leave out a possible way of decomposing, which wasn't searched.", "r²SCAN+rVV10": ["thins or decomposes", "thins or decomposes", "thins or decomposes"], "rev-vdW-DF2": ["thins or decomposes", "thins or decomposes", "thins or decomposes"], "optB88-vdW": ["thins or decomposes", "thins or decomposes", "thins or decomposes"]}, "SiO₂": {"r²SCAN+rVV10": ["stays", "stays", "stays"], "rev-vdW-DF2": ["stays", "stays", "stays"], "optB88-vdW": ["stays", "stays", "stays"], "HSE06-D3(BJ)": ["stays", "stays", "stays"], "ωB97M-V": ["stays", "stays", "stays"]}}, "log10_of_the_precursor's_uptake_on_Co(0001)_over_that_on_SiO₂": {"without the inhibitor": {"r²SCAN+rVV10": [0.0, 0.0, 0.0], "rev-vdW-DF2": [0.1, 0.4, "-1.3 to 1.0"], "optB88-vdW": [0.0, 0.0, "-2.0 to 0.1"], "spread": [0.1, 0.4, 2.0]}}, "at_250_C": {"the inhibitor": "By r²SCAN+rVV10, on Co(0001) the inhibitor thins or decomposes, and on SiO₂ it stays. On Co(0001) the layer's form lasts only if the H that it loses is carried off. On Co(0001) heat breaks up a molecule of the layer in very roughly 10^-11 s (C₆H₁₇N₂Si* → CH₂* + C₅H₁₅N₂Si*, +0.1 eV), though its fragments may rejoin. What that leaves can differ from the calculated gap. On Co(0001) H₂O removes a molecule of the layer in about 10^3 s (C₆H₁₇N₂Si* + H₂O → SiMe₂(NMe₂)₂ + OH*, +0.3 eV). What that leaves can differ from the calculated gap. On SiO₂ one more molecule would still lower the free energy, by up to 0.5 eV, so a real layer may be denser, and may block better. On SiO₂ each of its molecules keeps a reactive group on its Si, whose further reactions are left out.", "without the inhibitor": "By r²SCAN+rVV10, on Co(0001) the precursor binds by 2.2 eV and stays, and is assumed to be taken up at every collision, which is an upper limit, as any barrier on its way in is left out. On SiO₂ the precursor is taken up by reacting (O–H* + HfCl₄ → O–HfCl₃* + HCl), at about 10^4 s⁻¹. Its calculated uptake is within tenfold on the two by all 3 methods. It's over 1 s⁻¹ on both by all 3 methods."}}, "run_times": {"about": "Measured hours of all the calculations that this pair draws on, most of which other records share. A card is a GPU.", "programs": ["dft", "dft", "PET-MAD-S 1.6.0", "PET-OMat-S 1.0.0", "simple-dftd3 1.7"], "r²SCAN+rVV10": {"core_hours": 2355.2}, "rev-vdW-DF2": {"core_hours": 102.0}, "optB88-vdW": {"core_hours": 105.61}, "HSE06-D3(BJ)": {"core_hours": 19.72, "card_hours": 0.17}, "ωB97M-V": {"core_hours": 30.64, "card_hours": 0.32}, "searches, and other runs": {"core_hours": 523.71, "card_hours": 0.2}}}